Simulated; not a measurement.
{"formula": "Mg3AgZn8", "space_group": "R3m", "property": "optical response and colour of a metal", "method": {"name": "r²SCAN", "program": "dft", "known_error": "In our tests on 21 metals, its reflectance near 633 nm missed the measured one by 4 percentage points in the median, but by 19 to 28 in copper, TiN and AuAl₂, and in an earlier test by 38 in VN."}, "notes": ["The spectrum is that of independent particles, without local fields or spin–orbit coupling. The free electrons' damping isn't calculated, but taken as 0.1 eV. The transitions between bands are smeared by 0.1 eV, and their lifetimes, which would smooth peaks and dips, are left out.", "A reflectance is a flat surface's at normal incidence, and the colour is that of its mirror reflection in daylight. They and ε are means over polarisations. The film is free-standing and has that mean ε, and the sunlight is AM1.5G. The sphere is far smaller than the wavelength, and a value for a range is a mean over photon energy.", "The lowest plasmon is taken as the first energy at which ε₁ rises through zero with an ε₂ under 2, or under 5 if that zero is sharp. The strongest peak of energy loss can lie far higher. Over 8 eV ε₁ often grazes zero, so the plasmon can be many eV wide, and another zero could have counted. Its energy hasn't been tested against measurement."], "structure": {"cell": {"a": 5.109, "c": 25.036}, "sites": [["Mg", "3a", 0, 0, 0], ["Mg", "3a", 0, 0, 0.1261], ["Mg", "3a", 0, 0, 0.5038], ["Ag", "3a", 0, 0, 0.6271], ["Zn", "3a", 0, 0, 0.3141], ["Zn", "3a", 0, 0, 0.8142], ["Zn", "9b", 0.1667, 0.8333, 0.3972], ["Zn", "9b", 0.1667, 0.8333, 0.8978]], "relaxed_in": "r²SCAN", "starting_structure": "a calculated one from the Alexandria database"}, "values": {"unscreened_plasma_energy_of_free_electrons_eV": 5.94, "polarisation_of_plasmon_and_onset": "none, as they are those of the mean ε", "lowest_plasmon_eV": 11.82, "interband_onset_eV": null, "reflectance_percent": {"450 nm": 79, "550 nm": 78, "633 nm": 75, "650 nm": 74}, "permittivity_at_633_nm": {"ε1": -23, "ε2": 43}, "interband_ε2": {"0.5 eV": 41, "0.75 eV": 56, "1 eV": 72, "1.25 eV": 53, "1.5 eV": 43, "2 eV": 41, "3 eV": 12, "5 eV": 2.3}, "plasmonic_quality_−ε1/ε2_at_633_nm": 0.53, "colour_CIELAB": {"L*": 90, "a*": -1, "b*": -1, "C*": 1}, "sunlight_absorbed_by_an_opaque_piece_percent": 25, "daylight_through_a_10_nm_film_percent": 10, "width_of_hyperbolic_range_eV": 0.0, "absorption_of_a_small_sphere_in_water_um2_per_um3": {"400 to 700 nm": 6.8, "700 to 1350 nm": 2.7}, "mean_interband_ε2_from_800_to_2500_nm": 55}, "ground_state": {"method": "r²SCAN", "program": "dft", "energy_above_hull_meV_per_atom": 2, "magnetic_order": "none"}, "notes_on_the_results": {"notes": ["The free electrons' plasma energy is 5.94 eV (5.9 across c and 6.0 along c). With the transitions between bands, the lowest plasmon lies at 11.82 eV, where the mean ε₁ rises through zero and ε₂, with the free electrons' part, is 0.74.", "Up to 8 eV, the mean ε₂ of the transitions between bands has a local peak of 72 at 1.0 eV. It is already over 1 at 0.3 eV, the lowest energy that is looked at, so no onset is given. A clear window, in which it stays under 1 just above the plasmon, is looked for only where the plasmon lies under 5 eV.", "The absorption of a small sphere of it in water has no strong, clear peak between 0.5 and 5 eV, but rises to 116 μm² per μm³ by 5 eV. The sphere's plasmon needs ε₁ near −3.5 and a small ε₂."]}, "run_times": {"this_property": ["r²SCAN single point with independent-particle optics (12 atoms, 392 k-points, 131 bands, k·p interpolation between the k-points): 2.0 min on 4 vCPUs (Intel Xeon)."]}}